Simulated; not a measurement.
{"formula": "LaZnZr2N4", "space_group": "Cmcm", "property": "orbital make-up of the electronic states", "method": {"name": "r²SCAN, with Löwdin's projections of the states", "program": "our DFT code", "known_error": "In our tests on 61 crystals, our DFT code and VASP agreed within 0.05 eV on a centre and 1 point on a share nine times in ten, but another choice of orbitals often changes a share by 10 to 60% of itself, and typically moves a centre by 0.1 eV, or by 0.3 for an early metal's d and 0.7 for a metal's p."}, "notes": ["Our DFT code projects the states on free atoms' orbitals, made orthogonal by Löwdin's method, and our own script averages over energy, so counts and shares are approximate.", "A shell's centre is the mean energy of the middle 80% of its filled states, over all its element's atoms, and its marks are the means around their 10% and 90% points. Its count includes its share of the bonds, so a formally empty shell has one too.", "What a shell has below the lowest energy that is counted, as in the 2s bands of N, O and F, is left out, so its count can be short.", "In our tests against measurement (in arXiv:1505.05245 and arXiv:2007.11150), r²SCAN put the d states of Zn and Cd 1.6 to 3.2 eV too high.", "Energies are from the Fermi level, and states are counted down to −12 eV, or −17 for Zn 3d. A shell may have gaps between its marks, so its centre is a mean and needn't be a level. Weight in a distant band can pull a mark far out, and the centre too.", "Densities of states are of both spins, and are converged to about 5%, except beside narrow peaks and in dips. Those at the Fermi level are averaged over about 0.1 eV, so beside a steep edge they take in its tail.", "The rest of the states lies in shells that aren't named, such as most elements' outer s, or in no orbital, as between the atoms. Most metals' empty p shells aren't projected on, so their neighbours' counts and shares take in part of that weight.", "The d shell of La is wide enough to take in part of the neighbours' states, so its weight in the filled states and at the Fermi level can be too high.", "The f shell of La is empty in the free atom, so its count is mixed in from other states, and its weight in the filled states and at the Fermi level depends much on the projection."], "structure": {"cell": {"a": 3.345, "b": 11.13, "c": 11.267}, "sites": [["La", "4c", 0, 0.1063, 0.25], ["Zn", "4c", 0, 0.8383, 0.25], ["Zr", "8f", 0, 0.3708, 0.046], ["N", "4a", 0, 0, 0], ["N", "4c", 0, 0.4363, 0.25], ["N", "8f", 0, 0.2695, 0.6111]], "relaxed_in": "r²SCAN", "starting_structure": "a calculated one from the Alexandria database"}, "values": {"filled_shells": {"La 5d": {"electrons_per_atom": 1.5, "centre_eV": -4.9, "lower_mark_eV": -7.3, "upper_mark_eV": -3.0}, "La 4f": {"electrons_per_atom": 0.3, "centre_eV": -3.61, "lower_mark_eV": -6.1, "upper_mark_eV": -0.9}, "Zn 3d": {"electrons_per_atom": 9.9, "centre_eV": -8.84, "lower_mark_eV": -9.1, "upper_mark_eV": -7.1}, "Zr 4d": {"electrons_per_atom": 2.3, "centre_eV": -4.62, "lower_mark_eV": -6.6, "upper_mark_eV": -1.2}, "N 2p": {"electrons_per_atom": 4.2, "centre_eV": -4.65, "lower_mark_eV": -6.9, "upper_mark_eV": -3.1}}, "states_at_the_fermi_level_per_eV_per_atom": 0.17, "mean_states_per_eV_per_atom_in_ranges_from_the_fermi_level": {"−1.5 to 0 eV": 0.076, "−0.3 to 0 eV": 0.11, "0 to 0.3 eV": 0.24, "0 to 1.5 eV": 0.44}, "shares_at_the_fermi_level_percent": {"Zr 4d": 64, "N 2p": 16, "La 4f": 8, "La 5d": 5, "Zn 3d": 1, "the rest": 5}, "states_at_the_fermi_level_per_eV_per_atom_of_its_element": {"La 5d": 0.071, "La 4f": 0.11, "Zn 3d": 0.015, "Zr 4d": 0.43, "N 2p": 0.054}}, "ground_state": {"method": "r²SCAN", "program": "our DFT code", "energy_above_hull_meV_per_atom": 30, "magnetic_order": "none"}, "notes_on_the_results": {"notes": ["Within 1.5 eV of the Fermi level the density of states, per eV and atom and averaged over about 0.1 eV, is highest (0.69) at the upper end of that range. Within 1.5 eV of the Fermi level it is lowest (0.044) at the lower end of that range."]}, "run_times": {"this_property": ["Our DFT code, r²SCAN single point with density of states (16 atoms, 484 k-points, 2,400-point k-mesh for the density of states): 58 s on 16 vCPUs (AMD EPYC)."]}}